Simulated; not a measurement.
{"formula": "C5H10N2O", "space_group": "Cc", "property": "electric field gradients and quadrupole couplings", "method": {"name": "r²SCAN+rVV10", "program": "dft", "known_error": "In our tests on 74 crystals, 83 quadrupole couplings of various elements lay typically 10% from the measured ones, and within 25% four times in five, though small ones can be far off."}, "notes": ["The gradients are for atoms at rest. Vzz is the tensor's principal value of largest size. A coupling is the size of eQVzz/h, for the isotope's tabulated quadrupole moment Q (Stone, IAEA, INDC(NDS)-0833, 2021). A site's number counts its element's sites in the structure's order.", "Our tests had no ²H, and no ¹⁴N in a molecule. Where water or a CH₃, NH₃ or NH₄ group turns, a measured coupling is an average, and can be far smaller.", "The remaining notes are on the crystal's structure and ground state.", "In a crystal of molecules, the gap in r²SCAN+rVV10 was typically 35 to 45% narrower than by G₀W₀ in our tests."], "caution": "Some of these results are doubtful; see the notes after them.", "values": {"sites": {"C1": {"Vzz_1e21_V_per_m2": -1.97, "asymmetry": 0.87}, "C2": {"Vzz_1e21_V_per_m2": -1.72, "asymmetry": 0.14}, "C3": {"Vzz_1e21_V_per_m2": 0.92, "asymmetry": 0.51}, "C4": {"Vzz_1e21_V_per_m2": 0.65, "asymmetry": 0.5}, "C5": {"Vzz_1e21_V_per_m2": -1.65, "asymmetry": 0.19}, "H1": {"Vzz_1e21_V_per_m2": 3.0, "asymmetry": 0.1, "isotope": "2H", "quadrupole_coupling_size_MHz": 0.208, "highest_NQR_line_MHz": 0.161}, "H2": {"Vzz_1e21_V_per_m2": 2.78, "asymmetry": 0.03, "isotope": "2H", "quadrupole_coupling_size_MHz": 0.192, "highest_NQR_line_MHz": 0.146}, "H3": {"Vzz_1e21_V_per_m2": 2.78, "asymmetry": 0.03, "isotope": "2H", "quadrupole_coupling_size_MHz": 0.192, "highest_NQR_line_MHz": 0.146}, "H4": {"Vzz_1e21_V_per_m2": 2.56, "asymmetry": 0.16, "isotope": "2H", "quadrupole_coupling_size_MHz": 0.177, "highest_NQR_line_MHz": 0.14}, "H5": {"Vzz_1e21_V_per_m2": 2.79, "asymmetry": 0.02, "isotope": "2H", "quadrupole_coupling_size_MHz": 0.193, "highest_NQR_line_MHz": 0.146}, "H6": {"Vzz_1e21_V_per_m2": 3.09, "asymmetry": 0.1, "isotope": "2H", "quadrupole_coupling_size_MHz": 0.214, "highest_NQR_line_MHz": 0.166}, "H7": {"Vzz_1e21_V_per_m2": 2.77, "asymmetry": 0.03, "isotope": "2H", "quadrupole_coupling_size_MHz": 0.191, "highest_NQR_line_MHz": 0.145}, "H8": {"Vzz_1e21_V_per_m2": 2.28, "asymmetry": 0.16, "isotope": "2H", "quadrupole_coupling_size_MHz": 0.157, "highest_NQR_line_MHz": 0.124}, "H9": {"Vzz_1e21_V_per_m2": 2.81, "asymmetry": 0.03, "isotope": "2H", "quadrupole_coupling_size_MHz": 0.194, "highest_NQR_line_MHz": 0.147}, "H10": {"Vzz_1e21_V_per_m2": 2.8, "asymmetry": 0.04, "isotope": "2H", "quadrupole_coupling_size_MHz": 0.194, "highest_NQR_line_MHz": 0.147}, "O": {"Vzz_1e21_V_per_m2": -10.4, "asymmetry": 0.94, "isotope": "17O", "quadrupole_coupling_size_MHz": 6.41, "highest_NQR_line_MHz": 1.71}, "N1": {"Vzz_1e21_V_per_m2": -3.97, "asymmetry": 0.65, "Vzz_axis": "at 89° to the line to its nearest atom, an H", "isotope": "14N", "quadrupole_coupling_size_MHz": 1.96, "highest_NQR_line_MHz": 1.79}, "N2": {"Vzz_1e21_V_per_m2": -6.25, "asymmetry": 0.36, "Vzz_axis": "at 52° to its shortest bond (to C)", "isotope": "14N", "quadrupole_coupling_size_MHz": 3.09, "highest_NQR_line_MHz": 2.6}}}, "structure": {"cell": {"a": 13.059, "b": 10.871, "c": 4.5, "beta": 104.95}, "sites": [["C", "4a", 0, 0.1261, 0], ["C", "4a", 0.0085, 0.2872, 0.3022], ["C", "4a", 0.0498, 0.3767, 0.5534], ["C", "4a", 0.3113, 0.3346, 0.1589], ["C", "4a", 0.4077, 0.3084, 0.4102], ["H", "4a", 0.0258, 0.043, 0.9113], ["H", "4a", 0.0809, 0.3297, 0.7725], ["H", "4a", 0.1137, 0.433, 0.5083], ["H", "4a", 0.1347, 0.1555, 0.3798], ["H", "4a", 0.2445, 0.3601, 0.2518], ["H", "4a", 0.2466, 0.0236, 0.7505], ["H", "4a", 0.287, 0.2543, 0.0114], ["H", "4a", 0.3122, 0.117, 0.5886], ["H", "4a", 0.326, 0.4103, 0.0156], ["H", "4a", 0.486, 0.0622, 0.0752], ["O", "4a", 0.2445, 0.0678, 0.5572], ["N", "4a", 0.0629, 0.1878, 0.2474], ["N", "4a", 0.4146, 0.2076, 0.6004]], "relaxed_in": "r²SCAN+rVV10", "starting_structure": "a measured one from the Crystallography Open Database"}, "ground_state": {"method": "r²SCAN+rVV10", "program": "dft", "energy_above_hull_meV_per_atom": 93, "magnetic_order": "none"}, "notes_on_the_results": {"notes": ["By Löwdin's projections, N1's p orbital along the axis of Vzz holds 1.50 electrons, and the two across it 1.26 each on average; N2's p orbital along the axis of Vzz holds 1.52 electrons, and the two across it 1.22 each on average. These counts move charge from anions to cations, so they compare only between sites with like neighbours, and to about 0.03 electron. In our tests such counts followed large changes of a gradient, but not always those of about 10%.", "Where the asymmetry is near 1, Vzz's sign and axis say little.", "The remaining notes are on the crystal's structure and ground state.", "Its volume ends 8% smaller than in the measured structure from which it began. The calculation leaves out thermal and zero-point expansion."]}, "run_times": {"this_property": ["r²SCAN+rVV10 single point with electric field gradients (36 atoms, 135 k-points): 17 s on 16 vCPUs (AMD EPYC).", "r²SCAN+rVV10 single point (36 atoms, 135 k-points): 24 s on 16 vCPUs (AMD EPYC).", "Together these used 11 vCPU-minutes."]}}